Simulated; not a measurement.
{"formula": "NiS", "space_group": "P6_3/mmc", "property": "the elastic constants, and the bulk, shear and Young's moduli, in HSE06", "method": {"name": "small strains in HSE06, starting from the crystal as relaxed in HSE06", "program": "dft", "run_in": "HSE06", "as_run": ["The DFT code strained the relaxed crystal in HSE06. Its stresses aren't corrected for its coarse k-mesh, since r²SCAN may not hold this insulator's state."], "in_general": "The crystal is relaxed in HSE06, with D3 dispersion if its ground state is in HSE06+D3 or has layers, chains or molecules, and strained slightly along each independent direction, in its magnetic order. Each cell's atoms are relaxed on a coarse k-mesh, and r²SCAN's change of stress on a fine one corrects for that, except in magnetic, correlated or nearly gapless insulators. The moduli are Hill's means at 0 K. The DFT code relaxes the crystal and each strained cell's atoms, and gives the stresses. Our own scripts combine them and fit the constants."}, "notes": ["The DFT code strained the relaxed crystal in HSE06. Its stresses aren't corrected for its coarse k-mesh, since r²SCAN may not hold this insulator's state."], "structure": {"cell": {"a": 3.485, "c": 5.536}, "sites": [["Ni", "2a", 0, 0, 0], ["S", "2c", "1/3", "2/3", 0.25]], "relaxed_in": "HSE06", "starting_structure": "a measured one from the Crystallography Open Database"}, "values": {"bulk_modulus_in_HSE06_in_GPa": 108, "shear_modulus_in_HSE06_in_GPa": 52, "Young's_modulus_in_HSE06_in_GPa": 136}, "notes_on_the_results": {"notes": ["Elastic constants in GPa (atoms relaxed under strains of about 1%, x along a and y in the plane of a and b): C₁₁ = 187, C₁₂ = 75.8, C₁₃ = 65.8, C₃₃ = 184, C₄₄ = 45.9.", "A polycrystal, by Hill's mean: bulk modulus 108 GPa, shear modulus 52.5 GPa, Young's modulus 136 GPa, Poisson's ratio 0.29."]}, "run_times": {"this_calculation": ["HSE06 relaxation in a fixed cell for the elastic constants, 5 runs (4 atoms, 196 k-points, spin-polarised): from 8 s (1 step) to 29 s (3 steps) on 16 vCPUs, summing to 88 s."]}}